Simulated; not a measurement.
{"formula": "Cs3NpO2Cl4", "space_group": "C2/c", "property": "magnetic ground state among collinear orders", "method": {"name": "r²SCAN+rVV10", "program": "dft", "known_error": "On compounds of Ce, Yb and the actinides in our tests, it told rightly whether a magnet has a net moment or is an antiferromagnet in 29 of 41, and gave moments to 30 of 43 that have no magnetic order."}, "notes": ["The moments are spins alone, and a site's is that within a sphere whose radius is about 0.4 of its atom's shortest bond.", "The values with spin–orbit coupling rest on a further run, with no atom moved and the spins started along c. All the others leave it out.", "A partly filled 5f shell has several states in r²SCAN, and a calculation can end in one that is up to 0.1 eV per atom above the lowest, with another gap and another ranking of the magnetic orders.", "The moments on neptunium are the spins alone, without the orbital moment, which opposes the spin and is usually as large or larger. The real moments on neptunium, and their order, may be quite different, or they may vanish.", "r²SCAN puts the filled 5f levels of neptunium too high and the empty ones too low, so the real gap may be much wider than r²SCAN's, as it was by 1.5 to 2 eV in our tests of three dioxides.", "With spin–orbit coupling a gap in r²SCAN+rVV10 is usually too narrow, so it needn't be nearer the real one than the gap without."], "caution": "Some of these results are doubtful; see the notes after them.", "values": {"magnetic_order": "ferromagnetic", "kind_of_order_is_decided_in_this_method": false, "net_moment_μB_per_formula_unit": 2.0, "magnetisation_T": 0.074, "site_moments_μB": {"Np": 1.54, "O": -0.08}, "with_spin_orbit": {"sizes_of_spin_moments_μB": {"Np": 1.45}, "net_spin_moment_μB_per_formula_unit": 1.9}, "without_it_on_the_same_k_points": {"sizes_of_spin_moments_μB": {"Np": 1.54}, "net_spin_moment_μB_per_formula_unit": 2.0}, "list_of_orders": [{"order": "spins opposed in none of the Np–Np pairs at 7.17 Å, none at 7.27 Å and all at 7.42 Å", "energy_meV_per_magnetic_atom": -1.5}, {"order": "spins opposed in none of the Np–Np pairs at 7.17 Å, all at 7.27 Å and all at 7.42 Å", "energy_meV_per_magnetic_atom": -1.4}, {"order": "spins opposed in all of the Np–Np pairs at 7.17 Å, half at 7.27 Å and all at 7.42 Å", "energy_meV_per_magnetic_atom": -1.4}, {"order": "spins opposed in none of the Np–Np pairs at 7.17 Å, all at 7.27 Å and none at 7.42 Å", "energy_meV_per_magnetic_atom": -1.4}, {"order": "parallel spins", "energy_meV_per_magnetic_atom": 0}]}, "structure": {"cell": {"a": 15.575, "b": 7.166, "c": 12.657, "beta": 117.57}, "sites": [["Cs", "4e", 0, 0.0741, 0.25], ["Cs", "8f", 0.1508, 0.3102, 0.6274], ["Np", "4c", 0.25, 0.25, 0], ["O", "8f", 0.1983, 0.1053, 0.8665], ["Cl", "8f", 0.0959, 0.1793, 0.0468], ["Cl", "8f", 0.1533, 0.4442, 0.3641]], "relaxed_in": "r²SCAN+rVV10", "starting_structure": "a measured one from the Crystallography Open Database"}, "ground_state": {"method": "r²SCAN+rVV10", "program": "dft", "energy_above_hull_meV_per_atom": 11}, "notes_on_the_results": {"notes": ["By their coarse meshes of k-points, the list's energies can be several meV off.", "The magnetic order is undecided, since the lowest states are too close to rank with confidence. One of them has opposed spins and no net moment, and the values are for another. The spins lie 7.2 Å or more apart and hardly couple, so they would be paramagnetic at all but the lowest temperatures.", "This is the lowest state found from nine collinear starts. The list's distances and energies, per Np, are from rougher runs with fewer k-points, on the structure relaxed from parallel spins. The differences below zero are too small for those runs to tell, and weren't followed up. The list leaves out further states, from −1.4 up."]}}